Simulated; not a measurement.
{"material": "ZnTe/AlSb on GaSb(110)", "family": "junctions between semiconductors of different families", "design": {"substrate": "GaSb", "face": "110", "first": "ZnTe", "second": "AlSb"}, "junction": "ZnTe/AlSb on GaSb(110)", "substrate": "GaSb", "face": "110", "method": "VASP. Each layer is strained to the substrate's lattice and relaxed in r²SCAN+rVV10. Its band edges are HSE06's, plus the shift that spin–orbit coupling gives the valence edge in r²SCAN. A superlattice of the two, relaxed in r²SCAN, lines them up. An alloy's conduction edge is the centre of its lowest unfolded valley.", "check_against_measurements": {"summary": "Against 14 measured junctions between families, the barrier for holes missed by 0.38 eV on average and by up to 0.75. Ten have germanium or its tin alloy as one side, six of them from one laboratory, and all ten steps came out too large in size. Only two join a III–V to a II–VI, and both came out about 0.2 eV too small. The other two, with silicon and copper chloride, came out 0.6 eV too small, and silicon-rich layers were left out of these rules after that was seen. Ten were measured on (001), where the offset depends on the interface's make-up, and all were calculated on (110). Barriers for electrons missed by 0.34 on average, their changes were no better than predicting none, and the gaps weren't scored.", "properties": {"barrier for holes": {"bar": "missed, with values 0.38 eV off on average against a bar of 0.34, though its error in a change is 0.17 where predicting no change has 0.49", "least_change_taken_as_resolved": "0.65 eV"}}, "failed": {"barrier for electrons": "an error in a change of 0.34 eV, against a bar of 0.17 and 0.33 for predicting no change"}}, "limits": "The atoms are at rest and the interfaces abrupt. Each layer is taken as coherent and uniform, whether or not it could be grown so. This method's gaps are mostly too small, by up to about 0.3 eV in cubic III–V compounds, 0.5 in cubic II–VI ones and 0.9 in ZnO, so it can close a narrow gap that is really open. Real interfaces between families mix and dope each other, which is left out.", "definition": "A barrier is the step in energy that a carrier meets in passing from the first layer into the second, as the mean of the superlattice's two interfaces. For electrons it is the second layer's conduction edge less the first's, and for holes the first layer's valence edge less the second's.", "barriers_eV": {"HSE06": {"electrons": -0.063, "holes": -0.529}, "HSE06 with spin–orbit coupling": {"electrons": -0.063, "holes": -0.457}}, "alignment_as_calculated": "of type I, with both carriers in the second layer, though its smaller barrier is near enough to zero for the method's error to change the type", "first_layer": {"material": "ZnTe", "cell": "four atoms", "unstrained_a_by_Vegards_law_A": 6.087, "mean_strain_in_plane_percent": 0.36, "strain_along_growth_axis_percent": -0.27, "mean_tensile_stress_in_plane_GPa": 0.4, "mean_bond_lengths_A": {"Zn–Te": 2.64}, "band_gap_eV": {"HSE06": 2.219, "HSE06 with spin–orbit coupling": 1.953}, "HSE06_valleys_above_conduction_edge_eV": {"Γ": [0.0], "L": [0.4, 0.4, 0.45, 0.45], "Δ": [0.72, 0.72, 0.74], "X": [0.8, 0.8, 0.8]}, "r2SCAN_splitting_of_top_two_valence_bands_eV": 0.023, "structure_before_relaxing": {"cell_A": [[4.32, 0.0, 0.0], [0.0, 6.109, 0.0], [0.0, 0.0, 4.295]], "symbols": ["Zn", "Te", "Zn", "Te"], "positions_A": [[0.0, 0.0, 1.074], [0.0, 1.527, 3.221], [2.16, 3.054, 3.221], [2.16, 4.582, 1.074]]}, "structure_after_relaxing": {"cell_A": [[4.32, 0.0, 0.0], [0.0, 6.109, 0.0], [0.0, 0.0, 4.293]], "symbols": ["Zn", "Te", "Zn", "Te"], "positions_A": [[0.0, -0.002, 1.073], [-0.0, 1.529, 3.219], [2.16, 3.053, 3.219], [2.16, 4.583, 1.073]]}}, "second_layer": {"material": "AlSb", "cell": "four atoms", "unstrained_a_by_Vegards_law_A": 6.165, "mean_strain_in_plane_percent": -0.91, "strain_along_growth_axis_percent": 0.58, "mean_tensile_stress_in_plane_GPa": -1.1, "mean_bond_lengths_A": {"Al–Sb": 2.659}, "band_gap_eV": {"HSE06": 1.627, "HSE06 with spin–orbit coupling": 1.433}, "HSE06_valleys_above_conduction_edge_eV": {"X": [0.08, 0.08, -0.0], "Δ": [0.07, 0.07, 0.0], "L": [0.34, 0.34, 0.2, 0.2], "Γ": [0.64]}, "r2SCAN_splitting_of_top_two_valence_bands_eV": 0.077, "structure_before_relaxing": {"cell_A": [[4.32, 0.0, 0.0], [0.0, 6.109, 0.0], [0.0, 0.0, 4.383]], "symbols": ["Al", "Sb", "Al", "Sb"], "positions_A": [[0.0, 0.0, 1.096], [0.0, 1.527, 3.287], [2.16, 3.054, 3.287], [2.16, 4.582, 1.096]]}, "structure_after_relaxing": {"cell_A": [[4.32, 0.0, 0.0], [0.0, 6.109, 0.0], [0.0, 0.0, 4.385]], "symbols": ["Al", "Sb", "Al", "Sb"], "positions_A": [[-0.0, 0.007, 1.096], [0.0, 1.52, 3.288], [2.16, 3.062, 3.288], [2.16, 4.575, 1.096]]}}, "superlattice_before_relaxing": {"cell_A": [[4.32, 0.0, 0.0], [0.0, 6.109, 0.0], [0.0, 0.0, 34.709]], "symbols": ["Zn", "Te", "Zn", "Te", "Zn", "Te", "Zn", "Te", "Zn", "Te", "Zn", "Te", "Zn", "Te", "Zn", "Te", "Al", "Sb", "Al", "Sb", "Al", "Sb", "Al", "Sb", "Al", "Sb", "Al", "Sb", "Al", "Sb", "Al", "Sb"], "positions_A": [[0.0, 6.107, 1.073], [0.0, 1.529, 3.219], [2.16, 3.053, 3.219], [2.16, 4.583, 1.073], [0.0, 6.107, 5.366], [0.0, 1.529, 7.512], [2.16, 3.053, 7.512], [2.16, 4.583, 5.366], [0.0, 6.107, 9.658], [0.0, 1.529, 11.804], [2.16, 3.053, 11.804], [2.16, 4.583, 9.658], [0.0, 6.107, 13.951], [0.0, 1.529, 16.097], [2.16, 3.053, 16.097], [2.16, 4.583, 13.951], [0.0, 0.007, 18.266], [0.0, 1.52, 20.459], [2.16, 3.062, 20.459], [2.16, 4.575, 18.266], [0.0, 0.007, 22.651], [0.0, 1.52, 24.843], [2.16, 3.062, 24.843], [2.16, 4.575, 22.651], [0.0, 0.007, 27.036], [0.0, 1.52, 29.228], [2.16, 3.062, 29.228], [2.16, 4.575, 27.036], [0.0, 0.007, 31.42], [0.0, 1.52, 33.613], [2.16, 3.062, 33.613], [2.16, 4.575, 31.42]]}, "superlattice_after_relaxing": {"cell_A": [[4.32, 0.0, 0.0], [0.0, 6.109, 0.0], [0.0, 0.0, 34.709]], "symbols": ["Zn", "Te", "Zn", "Te", "Zn", "Te", "Zn", "Te", "Zn", "Te", "Zn", "Te", "Zn", "Te", "Zn", "Te", "Al", "Sb", "Al", "Sb", "Al", "Sb", "Al", "Sb", "Al", "Sb", "Al", "Sb", "Al", "Sb", "Al", "Sb"], "positions_A": [[-0.0, 6.116, 1.001], [-0.0, 1.457, 3.216], [2.16, 2.972, 3.213], [2.16, 4.55, 1.079], [-0.0, 6.044, 5.362], [-0.0, 1.466, 7.513], [2.16, 2.99, 7.501], [2.16, 4.52, 5.351], [-0.0, 6.045, 9.663], [0.0, 1.463, 11.817], [2.16, 2.988, 11.803], [2.16, 4.52, 9.653], [0.0, 6.026, 13.96], [0.0, 1.496, 16.093], [2.16, 3.062, 16.171], [2.16, 4.509, 13.953], [0.0, 0.014, 18.318], [0.0, 1.592, 20.459], [2.16, 3.136, 20.468], [2.16, 4.603, 18.257], [0.0, 0.07, 22.649], [0.0, 1.583, 24.84], [2.16, 3.123, 24.851], [2.16, 4.638, 22.663], [0.0, 0.069, 27.029], [0.0, 1.584, 29.217], [2.16, 3.125, 29.232], [2.16, 4.638, 27.041], [0.0, 0.082, 31.412], [0.0, 1.549, 33.623], [2.16, 3.069, 33.562], [2.16, 4.646, 31.421]]}, "run_times": ["r²SCAN+rVV10 relaxation of a strained layer in VASP, 2 runs (4 atoms): 107 to 119 s each on 16 vCPUs (AMD EPYC, Intel Xeon).", "r²SCAN and HSE06 levels of a strained layer in VASP, 2 runs (4 atoms): 63 to 111 s each on 16 vCPUs (AMD EPYC, Intel Xeon).", "r²SCAN levels of a strained layer, without and with spin–orbit coupling, in VASP, 2 runs (4 atoms): 42 to 85 s each on 16 vCPUs (Intel Xeon).", "r²SCAN relaxation of the superlattice in VASP (32 atoms): 825 s on 16 vCPUs (AMD EPYC)."]}